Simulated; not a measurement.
{"formula": "CaSnO3", "space_group": "Cmcm", "property": "infrared spectrum", "method": {"name": "r²SCAN, from the harmonic vibrations at Γ and the Born charges", "program": "dft", "known_error": "In our tests of r²SCAN on 200 measured infrared and Raman lines of 41 crystals, half of the frequencies were within 1.6% and nine in ten within 7%, soft ones worst, but no intensity was compared with a measurement."}, "notes": ["By symmetry, the optical modes are 4Ag + 3B1g + B2g + 4B3g, seen in Raman spectra alone; 5B1u + 5B2u + 3B3u, seen in infrared spectra alone; and 2Au, seen in neither.", "Only a few kinds of bond are examined in naming a mode's motion, so it may also stretch others.", "The lines are at their harmonic, transverse frequencies. Stability away from Γ wasn't calculated. Intensities are areas, averaged over directions and for a mole of the formula as it's written. A relative one has the largest as 100, and is null where symmetry forbids the line. Brackets give the direction of the field that is absorbed. Only the main shares of the kinetic energy are given.", "The values leave out spin–orbit coupling.", "The remaining notes are on the crystal's structure and ground state.", "The gap in r²SCAN is typically 20 to 30% too narrow, by our tests."], "values": {"infrared_active_lines": 13, "strongest_line_cm-1": 318, "its_intensity_km_per_mol": 788, "total_intensity_km_per_mol": 3480, "highest_polar_longitudinal_frequency_cm-1": 725, "lines": [{"frequency_cm-1": 90, "symmetry": "Au", "relative_intensity": null, "raman_active": false, "kinetic_energy": "Sn 87%"}, {"frequency_cm-1": 151, "symmetry": "B1g", "relative_intensity": null, "raman_active": true, "kinetic_energy": "Ca 89%"}, {"frequency_cm-1": 154, "symmetry": "B3u (∥ a)", "relative_intensity": 0, "raman_active": false, "kinetic_energy": "Ca 65%, Sn 28%"}, {"frequency_cm-1": 157, "symmetry": "B1u (∥ c)", "relative_intensity": 1, "raman_active": false, "kinetic_energy": "Sn 70%, O 26%"}, {"frequency_cm-1": 182, "symmetry": "B1u (∥ c)", "relative_intensity": 13, "raman_active": false, "kinetic_energy": "Ca 76%, Sn 20%"}, {"frequency_cm-1": 226, "symmetry": "B3g", "relative_intensity": null, "raman_active": true, "kinetic_energy": "Ca 89%"}, {"frequency_cm-1": 227, "symmetry": "Ag", "relative_intensity": null, "raman_active": true, "kinetic_energy": "Ca 83%, O 17%"}, {"frequency_cm-1": 231, "symmetry": "B2u (∥ b)", "relative_intensity": 0, "raman_active": false, "kinetic_energy": "Sn 83%, O 16%"}, {"frequency_cm-1": 286, "symmetry": "B1u (∥ c)", "relative_intensity": 72, "raman_active": false, "kinetic_energy": "O 75%, Sn 24%"}, {"frequency_cm-1": 288, "symmetry": "B3g", "relative_intensity": null, "raman_active": true, "kinetic_energy": "O 92%"}, {"frequency_cm-1": 288, "symmetry": "B2u (∥ b)", "relative_intensity": 56, "raman_active": false, "kinetic_energy": "Ca 71%, O 23%"}, {"frequency_cm-1": 318, "symmetry": "B3u (∥ a)", "relative_intensity": 100, "raman_active": false, "kinetic_energy": "O 79%, Ca 16%"}, {"frequency_cm-1": 328, "symmetry": "Ag", "relative_intensity": null, "raman_active": true, "kinetic_energy": "O 84%, Ca 16%"}, {"frequency_cm-1": 336, "symmetry": "B1g", "relative_intensity": null, "raman_active": true, "kinetic_energy": "O 90%"}, {"frequency_cm-1": 382, "symmetry": "B2g", "relative_intensity": null, "raman_active": true, "kinetic_energy": "O 100%", "motion": "stretches Sn–O"}, {"frequency_cm-1": 388, "symmetry": "B1g", "relative_intensity": null, "raman_active": true, "kinetic_energy": "O 99%", "motion": "stretches Sn–O"}, {"frequency_cm-1": 403, "symmetry": "B2u (∥ b)", "relative_intensity": 26, "raman_active": false, "kinetic_energy": "O 62%, Sn 29%"}, {"frequency_cm-1": 404, "symmetry": "Au", "relative_intensity": null, "raman_active": false, "kinetic_energy": "O 87%", "motion": "stretches Sn–O"}, {"frequency_cm-1": 421, "symmetry": "B1u (∥ c)", "relative_intensity": 17, "raman_active": false, "kinetic_energy": "O 77%, Sn 23%", "motion": "stretches Sn–O"}, {"frequency_cm-1": 425, "symmetry": "B3u (∥ a)", "relative_intensity": 64, "raman_active": false, "kinetic_energy": "O 91%", "motion": "stretches Sn–O"}, {"frequency_cm-1": 450, "symmetry": "B2u (∥ b)", "relative_intensity": 45, "raman_active": false, "kinetic_energy": "O 89%"}, {"frequency_cm-1": 456, "symmetry": "Ag", "relative_intensity": null, "raman_active": true, "kinetic_energy": "O 99%"}, {"frequency_cm-1": 508, "symmetry": "B3g", "relative_intensity": null, "raman_active": true, "kinetic_energy": "O 99%", "motion": "stretches Sn–O"}, {"frequency_cm-1": 522, "symmetry": "B2u (∥ b)", "relative_intensity": 7, "raman_active": false, "kinetic_energy": "O 86%", "motion": "stretches Sn–O"}, {"frequency_cm-1": 567, "symmetry": "Ag", "relative_intensity": null, "raman_active": true, "kinetic_energy": "O 100%", "motion": "stretches Sn–O"}, {"frequency_cm-1": 639, "symmetry": "B1u (∥ c)", "relative_intensity": 40, "raman_active": false, "kinetic_energy": "O 95%", "motion": "stretches Sn–O"}, {"frequency_cm-1": 694, "symmetry": "B3g", "relative_intensity": null, "raman_active": true, "kinetic_energy": "O 98%", "motion": "stretches Sn–O"}]}, "structure": {"cell": {"a": 3.124, "b": 10.351, "c": 7.534}, "sites": [["Ca", "4c", 0, 0.2571, 0.25], ["Sn", "4a", 0, 0, 0], ["O", "4c", 0, 0.9218, 0.25], ["O", "8f", 0, 0.3699, 0.5558]], "relaxed_in": "r²SCAN", "starting_structure": "a calculated one from the Open Quantum Materials Database"}, "ground_state": {"method": "r²SCAN", "program": "dft", "energy_above_hull_meV_per_atom": 33, "magnetic_order": "none"}, "notes_on_the_results": {"notes": ["The Born charges, as means over directions and each element's atoms, are 2.50 for Ca, 3.97 for Sn and −2.16 for O. A line's dipole needn't follow from the mean Born charges, since their principal values run from 3.14 to 4.54 for Sn and from −2.70 to −1.71 for O.", "The remaining notes are on the crystal's structure and ground state.", "The crystal lies 33 meV per atom above another structure of this formula, a measured one (COD 9015404) in space group Pnma."]}, "run_times": {"this_property": ["r²SCAN DFPT Γ-point phonons, permittivity and Born charges with their ground state (10 atoms, 96 k-points, further k-points of its own for the field's response): 16 s on 16 vCPUs (Intel Xeon)."]}}